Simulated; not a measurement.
{"formula": "Rb2PtC2", "space_group": "P-3m1", "property": "Bader charges", "method": {"name": "r²SCAN, with Bader's analysis of the density", "program": "our DFT code", "known_error": "In our tests on over 100 crystals, our DFT code's and VASP's mean charges of an element differed by 0.01 e in the median, and by about 0.3 e at most, in perchlorates, where our DFT code's match a calculation with all the electrons."}, "notes": ["A Bader charge is not an oxidation state: in a salt it's usually smaller, and in an alloy it also counts how the atoms share the space.", "Our own script averages the atoms' charges, and gives any maximum of the density on a bond between two like atoms of a non-metal or metalloid to those atoms.", "The values leave out spin–orbit coupling.", "The remaining notes are on the crystal's structure and ground state.", "In an intermetallic compound, boride, carbide or silicide of a transition metal, the gap in r²SCAN can be too wide as well as too narrow.", "With spin–orbit coupling a gap in r²SCAN is usually too narrow, so it needn't be nearer the real one than the gap without."], "structure": {"cell": {"a": 5.397, "c": 5.207}, "sites": [["Rb", "2d", "1/3", "2/3", 0.281], ["Pt", "1a", 0, 0, 0], ["C", "2c", 0, 0, 0.3784]], "relaxed_in": "r²SCAN", "starting_structure": "a measured one from the Crystallography Open Database"}, "values": {"mean_charges_e": {"Rb": 0.79, "Pt": -0.37, "C": -0.61}, "mean_basin_volumes_Å3": {"Rb": 29.8, "Pt": 36.6, "C": 16.7}}, "ground_state": {"method": "r²SCAN", "program": "our DFT code", "energy_above_hull_meV_per_atom": 0, "magnetic_order": "none"}, "run_times": {"this_property": ["Our DFT code, r²SCAN single point with Bader charges (5 atoms, 336 k-points): 5 s on 4 vCPUs (AMD EPYC)."]}}